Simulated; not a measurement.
{"formula": "Mo2C", "space_group": "P-31m", "property": "barrier to an atom's migration", "of": {"atom": "Mo", "mechanism": "interstitial", "path": "the easiest"}, "method": {"name": "r²SCAN in a supercell, on paths from nudged elastic bands in the learned potential PET-MAD", "program": "The DFT code, with UPET 0.3.1 and ASE 3.30 for the paths"}, "notes": ["The barrier is the least energy, above the lowest form of one isolated interstitial, at which the hops that were found join into an endless path. The energy to make the interstitial, its binding to other defects, and zero-point motion are left out.", "The supercell has 54 atoms and repeats every 9.0 Å, with the crystal's lattice held. The interstitial is neutral, since the crystal is a metal.", "The potential's own figures, the hops' lengths and the size corrections come from structures that the learned potential PET-MAD relaxed and DFT didn't. The potential was trained on r²SCAN.", "Each energy has its own size correction, for the strain between the defect and its periodic copies, which the potential finds in a cell of 324 atoms.", "The search follows a limited number of forms and hops, and can miss a lower path.", "Fixed settings of the search for hops, unless a run says otherwise: BFGS relaxes the defect's forms to 0.015 eV/Å or for 150 steps, whichever comes first. Each hop is first relaxed halfway along, in up to 5 of the roomiest ways past the atoms in between. Only hops that may bear on a barrier, and a few more, get a band, by one of those ways. Another way gets one only if its middle lies below that band's top, so a lower way can be missed. A band starts with 5 to 9 images between its ends, and has springs of 1 eV/Å² and the improved tangent. FIRE moves it to 0.3 eV/Å or for 25 steps, and then, with its top image climbing and looser limits for the others, to 0.04 eV/Å or for 80 steps. A band that passes a resting place is split there. A top image that hasn't settled is then moved on its own, by BFGS. A hop is given up if its ends relax to other places, if over 0.12 eV/Å is left on its top image, or if an atom jumps over 2.2 Å between images. In a larger cell BFGS relaxes each form and saddle to 0.01 eV/Å or for 110 steps, with a saddle kept from moving along its band. Any band still running 120 minutes into the search is stopped, and so is any relaxation at 180 minutes.", "Fixed settings of DFT's correction of a hop: it takes up to 10 quasi-Newton steps, which start from the potential's force constants and move no atom over 0.2 Å. They end once the next is predicted to change the energy by under 0.02 eV, or 0.06 after the last that is allowed, and that change is added. A saddle whose first forces reach 0.15 eV/Å (rms) is also tested by a step off it, if any step is left."], "caution": "Some of these results are doubtful; see the notes after them.", "values": {"barrier_eV": 0.81, "path_crosses_the_crystal": "in all three directions", "hops_calculated_in_DFT": [{"between": "form A and form B", "atoms_move_by_Å": [1.92, 1.55], "saddle_above_the_lowest_form_eV": 0.81}, {"between": "form A and form B", "atoms_move_by_Å": [2.5, 2.3], "saddle_above_the_lowest_form_eV": 0.82}, {"between": "form A and form B", "atoms_move_by_Å": [2.49, 2.11], "saddle_above_the_lowest_form_eV": 0.82}], "neighbours_of_the_atom_that_moves_farthest": {"at_the_limiting_saddle": "2 C at 2.21 Å and 5 Mo at 2.32 to 2.63 Å", "nearest_other_atom_there": "C at 2.89 Å", "nearest_C_there_had_they_not_moved": "2.21 to 2.27 Å", "nearest_C_when_it_is_on_its_lattice_site": "3 at 2.11 Å"}, "size_correction_in_the_barrier_eV": 0.0, "by_the_learned_potential_alone": {"barrier_eV": 0.57, "energies_along_the_limiting_hop_without_size_correction_eV": [0.0, 0.29, 0.57, 0.48, 0.3, 0.23, 0.22], "limiting_hop_bows_by_Å": 0.3}}, "structure": {"cell": {"a": 5.214, "c": 4.756}, "sites": [["Mo", "6k", 0.3333, 0, 0.2485], ["C", "1a", 0, 0, 0], ["C", "2d", "1/3", "2/3", 0.5]], "relaxed_in": "r²SCAN", "starting_structure": "a calculated one from the Open Quantum Materials Database"}, "ground_state": {"method": "r²SCAN", "program": "dft", "energy_above_hull_meV_per_atom": 19, "magnetic_order": "none"}, "notes_on_the_results": {"notes": ["As the potential relaxes it, without DFT, the interstitial can rest in several forms. Form A is at (0.00, 0.14, 0.50), with 4 C at 2.28 to 2.37 Å and 5 Mo at 2.31 to 2.68 Å. Form B, which is 0.31 eV higher, is at (0.28, 0.64, 0.00), with 2 C at 2.30 Å and 6 Mo at 2.41 to 2.51 Å.", "As the potential relaxes it, form A has equivalent places 0.7 Å apart, which the search counts as one. No saddle was sought for the step between them, so if the path needs that step, the barrier may be higher.", "On the potential's interstitial and saddle, r²SCAN found forces of 0.27 eV/Å (rms). Relaxing them in r²SCAN moved atoms by up to 0.07 Å. That took 1 step for the interstitial and 2 steps for the saddle.", "Of 8 candidate hops, the potential has a finished band for 5. Those with no finished band include one from form B to form B, in which 2 atoms move, by 1.93 and 1.92 Å, whose roughly relaxed middle lies at 1.60 eV.", "In the supercell the potential has 0.57 eV for the saddle that limits its own easiest path, and on the same structures, with no atom moved, a second potential, PET-OMat, has 0.76 eV.", "The remaining notes are on the crystal's structure and ground state.", "The crystal lies 19 meV per atom above another structure of this formula, one from the Materials Project in space group Pbcn."]}, "run_times": {"this_property": ["The learned potential PET-MAD, relaxations and nudged elastic bands for an interstitial's hops, then single points of the smaller cell in PET-OMat (55 atoms, at least 5 paths, minima and saddles relaxed again with 325 atoms): 3.9 min on 16 vCPUs (AMD EPYC).", "The learned potential PET-MAD, finite-difference Hessian to precondition DFT's steps, 4 runs (55 atoms): 29 to 44 s each on 4 vCPUs, summing to 2.2 min.", "r²SCAN single point, 12 runs (55 atoms, 5×5×5 k-mesh): 79 s to 2.8 min each on 16 vCPUs (AMD EPYC), summing to 27 min.", "Together these used 8.5 vCPU-hours."]}}